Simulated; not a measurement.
{"formula": "C7H14ClNO6", "space_group": "P-1", "property": "band gap under pressure", "method": {"name": "r²SCAN+rVV10, from cells of slightly less and more volume with the shape and atoms relaxed, at 0 K", "program": "dft", "known_error": "In our tests of r²SCAN on nine mostly stiff crystals without moments, the gap's dE/d ln V was on average 1.0 eV from the measured one and its dE/dP 7 meV per GPa, though a soft crystal's error per GPa can be many times that."}, "notes": ["Its molecules, chains or layers are only weakly bound to one another, so the modulus, and any slope per GPa, is rough.", "The remaining notes are on the crystal's structure and ground state.", "In a crystal of molecules, the gap in r²SCAN+rVV10 was typically 35 to 45% narrower than by G₀W₀ in our tests."], "caution": "Some of these results are doubtful; see the notes after them.", "values": {"gap_slope_with_pressure_meV_per_GPa": null, "gap_slope_with_log_volume_eV": null, "least_direct_gap_slope_with_log_volume_eV": null, "hydrostatic_bulk_modulus_GPa": 12.1}, "structure": {"cell": {"a": 6.026, "b": 7.576, "c": 12.081, "alpha": 71.95, "beta": 85.87, "gamma": 84.57}, "sites": [["C", "2i", 0.0267, 0.0668, 0.2763], ["C", "2i", 0.1609, 0.8798, 0.2965], ["C", "2i", 0.1985, 0.3123, 0.9839], ["C", "2i", 0.2646, 0.1888, 0.102], ["C", "2i", 0.2652, 0.8511, 0.1837], ["C", "2i", 0.3303, 0.8479, 0.3909], ["C", "2i", 0.4747, 0.2409, 0.1404], ["H", "2i", 0.0431, 0.2736, 0.9602], ["H", "2i", 0.0765, 0.2599, 0.5774], ["H", "2i", 0.0849, 0.6015, 0.3561], ["H", "2i", 0.1791, 0.4563, 0.9844], ["H", "2i", 0.2262, 0.3645, 0.7218], ["H", "2i", 0.2216, 0.6671, 0.6785], ["H", "2i", 0.2447, 0.874, 0.4676], ["H", "2i", 0.331, 0.2999, 0.9201], ["H", "2i", 0.4024, 0.7044, 0.4131], ["H", "2i", 0.4485, 0.3816, 0.147], ["H", "2i", 0.392, 0.7647, 0.9248], ["H", "2i", 0.4616, 0.5779, 0.6606], ["H", "2i", 0.465, 0.9398, 0.3624], ["H", "2i", 0.4757, 0.8526, 0.7754], ["O", "2i", 0.0777, 0.2047, 0.1822], ["O", "2i", 0.1257, 0.9125, 0.6571], ["O", "2i", 0.1645, 0.2359, 0.7398], ["O", "2i", 0.2951, 1.0021, 0.0931], ["O", "2i", 0.312, 0.5492, 0.6949], ["O", "2i", 0.3115, 0.6982, 0.1745], ["N", "2i", 0, 0.7353, 0.3418], ["Cl", "2i", 0.2262, 0.3349, 0.4167]], "relaxed_in": "r²SCAN+rVV10", "starting_structure": "a measured one from the Crystallography Open Database"}, "ground_state": {"method": "r²SCAN+rVV10", "program": "dft", "energy_above_hull_meV_per_atom": 231, "band_gap_eV": 4.38, "magnetic_order": "none"}, "notes_on_the_results": {"notes": ["With 2% less and more volume (steps of 0.02 in ln V), and the shape and atoms relaxed, the pressure changes by +0.24 and −0.24 GPa, which is a bulk modulus of 12.1 GPa. Each 1% of volume changes a by 0.06%, b by 0.31% and c by 0.48%, and the angles too.", "The r²SCAN+rVV10 gap changes by −10 meV when squeezed and by −1 meV when stretched. Those make no single slope. The squeezed side alone gives a dE/d ln V of 0.52 eV and the stretched side −0.03, and neither counts as a result.", "The least direct gap changes by −13 meV when squeezed and by +4 meV when stretched. Those make no single slope. The squeezed side alone gives a dE/d ln V of 0.66 eV and the stretched side 0.21, and neither counts as a result.", "The remaining notes are on the crystal's structure and ground state.", "Its volume ends 5% smaller than in the measured structure from which it began. The calculation leaves out thermal and zero-point expansion."]}, "run_times": {"this_property": ["r²SCAN+rVV10 relaxation in a fixed cell, 11 runs (58 atoms, 84 k-points): from 33 s (1 step) to 2.9 min (10 steps) on 16 vCPUs (Intel Xeon), summing to 21 min.", "r²SCAN+rVV10 single point with band energies, 3 runs (58 atoms, 24 k-points): from 18 s to 29 s (both of those: bands at 43 k-points) on 16 vCPUs (Intel Xeon), summing to 70 s.", "Together these used 6.0 vCPU-hours."]}}